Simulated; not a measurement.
{"formula": "K3Tb2TmSe6", "space_group": "C2/m", "property": "refractive index and optical absorption", "method": {"name": "r²SCAN+rVV10 by independent particles, moved to HSE06's gap, without excitons, local fields, phonons or spin–orbit coupling", "program": "our DFT code", "known_error": "We have no test with 4f electrons held in the core, and in our tests on 54 other crystals with direct gaps over 1.2 eV, it missed the refractive index measured below the gap by 3% on average."}, "notes": ["The 4f electrons of Tb and Tm are held in the core, so every transition from or to them is missing, and the real crystal can absorb light below these onsets.", "The onsets share the error of HSE06's gap. In our tests on six semiconductors with 4f electrons in the core, HSE06's gap was narrower than the measured one, mostly an edge of absorption, by 0.35 eV on average and by up to 0.6.", "Coordinates of k are in the reciprocal axes of the conventional cell.", "The remaining notes are on the crystal's structure and ground state.", "Tb and Tm are calculated as trivalent, with their 4f electrons held in the core, so those moments and levels are left out. Their PAW files are pslibrary's, regenerated with an added f projector that was set by agreement with VASP.", "Tm's empty 4f level may really lie below the conduction band, and narrow the gap.", "The gap in r²SCAN+rVV10 is usually too narrow, unless a real 4f level lies inside it."], "structure": {"cell": {"a": 7.208, "b": 12.484, "c": 7.925, "beta": 107.65}, "sites": [["K", "2a", 0, 0, 0], ["K", "4g", 0, 0.3323, 0], ["Tb", "4h", 0, 0.1665, 0.5], ["Tm", "2d", 0, 0.5, 0.5], ["Se", "4i", 0.2402, 0, 0.7075], ["Se", "8j", 0.2335, 0.3355, 0.7071]], "relaxed_in": "r²SCAN+rVV10", "starting_structure": "a calculated one from the Alexandria database"}, "values": {"refractive_index_at_long_wavelengths": 2.28, "electronic_permittivity": 5.19, "refractive_index_at_589_nm": 2.42, "refractive_index_at_589_nm_by_polarisation": {"perpendicular to the ab plane": 2.3, "along a": 2.48, "along b": 2.48}, "birefringence_at_long_wavelengths": 0.124, "birefringence_at_589_nm": 0.171, "abbe_number": 12, "onset_of_direct_absorption_at_1_per_μm_eV": 3.53, "onset_above_band_gap_eV": 0.83, "onset_of_direct_absorption_at_10_per_μm_eV": 3.64, "direct_absorption_at_589_nm_per_μm": 0, "efficiency_of_an_ideal_solar_cell_0.5_μm_thick_by_direct_absorption_percent": 0.9}, "ground_state": {"method": "r²SCAN+rVV10", "program": "our DFT code", "energy_above_hull_meV_per_atom": 1, "magnetic_order_without_4f_moments": "none"}, "notes_on_the_results": {"notes": ["Every transition is moved up by 0.51 eV, which makes the least direct gap 3.26 eV, as in HSE06. The band gap in HSE06 is 2.71 eV, and without phonons nothing is absorbed between the two.", "The transition across r²SCAN+rVV10's least direct gap, at a point near k = (0, 0.85, 0), is forbidden or nearly so: its Kane energy 2|p|²/m is under 0.01 eV. The first transition at that point whose mean Kane energy is 1 eV or more lies 0.48 eV higher.", "The polarisations' onsets lie close together: their spread, from where one reaches 1 per μm to where all do, is 0.08 eV.", "Up to 10 eV, the mean ε₂, smoothed by 0.1 eV, has peaks of 9.5 at 4.1 eV, 8.3 at 6.6 eV and 8.1 at 7.7 eV.", "Sunlight (AM1.5G) offers 3.9 mA/cm² above the band gap of 2.71 eV, of which a film 500 nm thick on a mirror, with no reflection at its front, absorbs 0.4 by direct transitions. With only the radiative loss of a perfect absorber with that gap, a film's efficiency would be 0.9%. With so indirect a gap a real film also absorbs with a phonon's help, as silicon does, and could be far more efficient."]}, "run_times": {"this_property": ["Our DFT code, HSE06 single point with band energies (12 atoms, 30 k-points, bands at 6 k-points): 4.3 min on 16 vCPUs (Intel Xeon).", "Our DFT code, r²SCAN+rVV10 single point with independent-particle optics (12 atoms, 60 k-points, 30-point k-mesh for the optics, 154 bands, k·p interpolation between the k-points): 3.3 min on 4 vCPUs (Intel Xeon).", "Our DFT code, r²SCAN+rVV10 single point with independent-particle optics (12 atoms, 60 k-points, 1 k-point for the optics, 41 empty bands): 64 s on 4 vCPUs (Intel Xeon).", "Together these used 86 vCPU-minutes."]}}